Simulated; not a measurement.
{"formula": "Y2Pt4GeSi3", "space_group": "P-4m2", "property": "electric field gradients and quadrupole couplings", "method": {"name": "r²SCAN", "program": "dft", "known_error": "These runs use's own PAW data, which differ from the ground state's."}, "notes": ["The gradients are for atoms at rest. Vzz is the tensor's principal value of largest size. A coupling is the size of eQVzz/h, for the isotope's tabulated quadrupole moment Q (Stone, IAEA, INDC(NDS)-0833, 2021). A site's number counts its element's sites in the structure's order.", "Spin–orbit coupling is left out, which can move the gradients at and beside Pt. In our tests it moved some heavy elements' by next to nothing, and Bi's in Bi₂Se₃ by over half."], "caution": "Some of these results are doubtful; see the notes after them.", "values": {"sites": {"Y": {"Vzz_1e21_V_per_m2": 2.7, "asymmetry": 0.21}, "Pt1": {"Vzz_1e21_V_per_m2": -6.05, "asymmetry": 0.0, "Vzz_axis": "along c"}, "Pt2": {"Vzz_1e21_V_per_m2": -5.88, "asymmetry": 0.0, "Vzz_axis": "along c"}, "Pt3": {"Vzz_1e21_V_per_m2": 2.17, "asymmetry": 0.65, "Vzz_axis": "at right angles to c"}, "Ge": {"Vzz_1e21_V_per_m2": -6.29, "asymmetry": 0.0, "isotope": "73Ge", "quadrupole_coupling_size_MHz": 29.8, "highest_NQR_line_MHz": 4.97}, "Si1": {"Vzz_1e21_V_per_m2": -2.38, "asymmetry": 0.0}, "Si2": {"Vzz_1e21_V_per_m2": -0.87, "asymmetry": 0.03}}}, "structure": {"cell": {"a": 4.211, "c": 9.846}, "sites": [["Y", "2g", 0, 0.5, 0.2513], ["Pt", "1a", 0, 0, 0], ["Pt", "1b", 0.5, 0.5, 0], ["Pt", "2g", 0, 0.5, 0.6286], ["Ge", "1c", 0.5, 0.5, 0.5], ["Si", "1d", 0, 0, 0.5], ["Si", "2g", 0, 0.5, 0.8693]], "relaxed_in": "r²SCAN", "starting_structure": "a calculated one from the Alexandria database"}, "ground_state": {"method": "r²SCAN", "program": "dft", "energy_above_hull_meV_per_atom": 8, "magnetic_order": "none"}, "notes_on_the_results": {"notes": ["By Löwdin's projections in the DFT code, Pt1's d orbitals hold 9.00 electrons, and dxy + dx²−y² − (dxz + dyz)/2 − dz² is −0.02, with z along the axis of Vzz; Pt2's d orbitals hold 9.00 electrons, and dxy + dx²−y² − (dxz + dyz)/2 − dz² is −0.01, with z along the axis of Vzz; Pt3's d orbitals hold 8.93 electrons, and dxy + dx²−y² − (dxz + dyz)/2 − dz² is +0.01, with z along the axis of Vzz. These counts move charge from anions to cations, so they compare only between sites with like neighbours, and to about 0.03 electron. A positive imbalance makes Vzz more positive, but uneven p orbitals, which aren't counted, often outweigh it.", "The gradient at Pt1, Pt2 and Pt3 is what is left of large parts that cancel.", "At Y, Ge, Si1 and Si2, a coarser mesh of k-points may change the gradient by up to a quarter, or by 0.04 × 10²¹ V/m² where it is small.", "We haven't compared a gradient at Pt1, Pt2 and Pt3 with measurement, so the known error doesn't cover it."]}, "run_times": {"this_property": ["r²SCAN single point with electric field gradients (10 atoms, 2,250 k-points): 3.4 min on 4 vCPUs (Intel Xeon).", "r²SCAN single point with electric field gradients on a coarser k-mesh as a check (10 atoms, 1,152 k-points): 1.8 min on 4 vCPUs (Intel Xeon).", "r²SCAN single point (10 atoms, 486 k-points): 30 s on 4 vCPUs (AMD EPYC).", "Together these used 23 vCPU-minutes."]}}